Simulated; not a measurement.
{"formula": "MgZr3Ir4", "space_group": "R-3m", "property": "electric field gradients and quadrupole couplings", "method": {"name": "r²SCAN", "program": "dft", "known_error": "These runs use the DFT code's usual PAW data, as the ground state did."}, "notes": ["The gradients are for atoms at rest. Vzz is the tensor's principal value of largest size. A coupling is the size of eQVzz/h, for the isotope's tabulated quadrupole moment Q (Stone, IAEA, INDC(NDS)-0833, 2021). A site's number counts its element's sites in the structure's order.", "Spin–orbit coupling is left out, which can move the gradients at and beside Ir. In our tests it moved some heavy elements' by next to nothing, and Bi's in Bi₂Se₃ by over half.", "The gradients are those of the magnetic state, whose order, uneven filling of the orbitals or slight distortion can give a site a gradient or an asymmetry that the structure's symmetry forbids. Where it makes a site's atoms differ, the largest is given. An NQR line leaves out the hyperfine field of that order, which would split it.", "The remaining notes are on the crystal's structure and ground state.", "The magnetic orders were compared without spin–orbit coupling, which is strong on Ir, and can change which is lowest."], "caution": "Some of these results are doubtful; see the notes after them.", "structure": {"cell": {"a": 4.613, "c": 22.576}, "sites": [["Mg", "3a", 0, 0, 0], ["Zr", "3b", 0, 0, 0.5], ["Zr", "6c", 0, 0, 0.2553], ["Ir", "6c", 0, 0, 0.1286], ["Ir", "6c", 0, 0, 0.3789]], "relaxed_in": "r²SCAN", "starting_structure": "a calculated one from the Alexandria database"}, "values": {"sites": {"Mg": {"Vzz_1e21_V_per_m2": 0.24, "asymmetry": 0.0, "isotope": "25Mg", "quadrupole_coupling_size_MHz": 1.17, "highest_NQR_line_MHz": 0.351}, "Zr1": {"Vzz_1e21_V_per_m2": -0.97, "asymmetry": 0.0, "isotope": "91Zr", "quadrupole_coupling_size_MHz": 4.13, "highest_NQR_line_MHz": 1.24}, "Zr2": {"Vzz_1e21_V_per_m2": 0.32, "asymmetry": 0.0, "isotope": "91Zr", "quadrupole_coupling_size_MHz": 1.36, "highest_NQR_line_MHz": 0.407}, "Ir1": {"Vzz_1e21_V_per_m2": -2.19, "asymmetry": 0.0, "Vzz_axis": "along c (along its bonds to Mg and Zr)", "isotope": "191Ir", "quadrupole_coupling_size_MHz": 43.1, "highest_NQR_line_MHz": 21.6}, "Ir2": {"Vzz_1e21_V_per_m2": 6.12, "asymmetry": 0.0, "Vzz_axis": "along c (towards a neighbouring Zr)", "isotope": "191Ir", "quadrupole_coupling_size_MHz": 121, "highest_NQR_line_MHz": 60.3}}}, "ground_state": {"method": "r²SCAN", "program": "dft", "energy_above_hull_meV_per_atom": 66, "magnetic_order": "ferromagnetic", "kind_of_order_is_decided_in_this_method": false}, "notes_on_the_results": {"notes": ["At Ir1, a coarser mesh of k-points changes the gradient by 6%.", "By Löwdin's projections in the DFT code, Ir1's d orbitals hold 8.06 electrons, and dxy + dx²−y² − (dxz + dyz)/2 − dz² is −0.06, with z along the axis of Vzz; Ir2's d orbitals hold 8.16 electrons, and dxy + dx²−y² − (dxz + dyz)/2 − dz² is +0.07, with z along the axis of Vzz. These counts move charge from anions to cations, so they compare only between sites with like neighbours, and to about 0.03 electron. A positive imbalance makes Vzz more positive, but uneven p orbitals, which aren't counted, often outweigh it.", "The gradient at Ir1 and Ir2 is less sure than the known error says.", "At Mg, Zr1 and Zr2, a coarser mesh of k-points may change the gradient by up to a quarter, or by 0.04 × 10²¹ V/m² where it is small.", "The remaining notes are on the crystal's structure and ground state.", "The magnetic order is undecided, since the lowest states are too close to rank with confidence. DFT often gives a metal weak moments that the real one lacks, so this one's may not be real."]}, "run_times": {"this_property": ["r²SCAN single point with electric field gradients (8 atoms, 2,916 k-points, spin-polarised): 74 s on 16 vCPUs (Intel Xeon).", "r²SCAN single point with electric field gradients on a coarser k-mesh as a check (8 atoms, 1,372 k-points, spin-polarised): 6.0 min on 4 vCPUs (Intel Xeon).", "r²SCAN single point (8 atoms, 864 k-points, spin-polarised): 26 s on 16 vCPUs (AMD EPYC).", "Together these used 51 vCPU-minutes."]}}